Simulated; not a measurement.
{"formula": "AgIn2PSe2", "space_group": "I-4m2", "property": "point defect", "of": {"defect": "In on Ag's site"}, "method": {"name": "HSE06 supercell at one k-point, with the atoms held where r²SCAN+rVV10 left them after a search in PBEsol, and corrected for its size", "program": "VASP 6.6.1, with our DFT code for the band gap and the permittivities, and pydefect 0.10.1 for the correction", "known_error": "This sort of defect wasn't checked systematically, but donors' levels deeper than 0.1 eV were 0.3 eV from measured ones on average, and anion vacancies' 0.5 eV."}, "notes": ["Charges from +2 to 0 were calculated, in a supercell of 54 atoms whose images lie 12.5 Å apart. There, at one mean-value k-point, away from Γ, VASP relaxed eleven defect structures with PBEsol, and then, with r²SCAN+rVV10, the best at each charge that the defect held. A relaxation stops, often at its first step in the second functional, once it is predicted to gain under 4 meV more in the first or 8 meV in the second, and that gain is counted. One that runs out of steps may have up to 50 meV left. The size correction (after Kumagai and Oba) uses a static permittivity of 10.1 to 11.3 by axis, from our DFT code's perturbation theory with r²SCAN. That functional gives this crystal a direct gap of only 0.37 eV, so the permittivity is a rough one, from a coarse k-mesh that avoids the points of high symmetry.", "Only the nearest neighbours are listed, so longer bonds may be left out.", "A shallow level's depth isn't the hybrid's own, since the model takes its mass and permittivity from the study in r²SCAN.", "The remaining notes are on the crystal's structure and ground state.", "r²SCAN+rVV10 puts Cu's and Ag's filled d levels too high, so such a compound's gap is typically 0.6 to 1.1 eV too narrow, and can close."], "caution": "Some of these results are doubtful; see the notes after them.", "values": {"host_band_gap_eV": 0.86, "stable_charges": [2, 1, 0], "further_charges_may_be_stable": true, "transition_levels": [{"charges": "+2/+1", "above_valence_band_eV": 0.82, "below_conduction_band_eV": 0.04, "kind": "shallow donor"}, {"charges": "+1/0", "above_valence_band_eV": 0.85, "below_conduction_band_eV": 0.01, "kind": "shallow donor"}]}, "structure": {"cell": {"a": 4.18, "c": 18.456}, "sites": [["Ag", "2a", 0, 0, 0], ["In", "4e", 0, 0, 0.3289], ["P", "2c", 0, 0.5, 0.25], ["Se", "4f", 0, 0.5, 0.5865]], "relaxed_in": "r²SCAN+rVV10", "starting_structure": "a calculated one, made by putting other elements into a structure from the Materials Project or the Crystallography Open Database and relaxing it with the learned potential PET-OMat"}, "ground_state": {"method": "r²SCAN+rVV10", "program": "our DFT code", "energy_above_hull_meV_per_atom": 16, "magnetic_order": "none"}, "notes_on_the_results": {"notes": ["VASP then ran HSE06 on two of the defect's structures and on the perfect cell, with the atoms held. Those are the states that were stable in r²SCAN or might become so, and the hybrid hasn't tested any other charge. The valence-band top is the perfect cell's highest level, moved by r²SCAN's step from its k-point to the true top, and the gap of 0.9 eV is HSE06's by our DFT code.", "As the Fermi level rises through the gap, the defect's charge goes from +2 to +1, then 0. (+2/+1) is shallow: no deeper state of its electron was found, and a hydrogen-like model with a calculated band mass of 0.088 free-electron masses binds it by roughly 0.04 eV. (+1/0) is shallow: no deeper state of its electron was found, and a hydrogen-like model with a calculated band mass of 0.088 free-electron masses binds it by roughly 0.01 eV. No negative state was found to be stable in the gap.", "Counting from the valence-band top, the study from r²SCAN+rVV10's energies, in the same gap, has (+2/+1) shallow, about 0.04 eV from the conduction-band bottom by a hydrogen-like model; (+1/0) shallow, about 0.01 eV from the conduction-band bottom by a hydrogen-like model.", "At a charge of +2, it has 4 Se at 2.62 Å, where Ag had 4 Se at 2.63 Å.", "No run was made at a negative charge, since the search stops where PBEsol shows no level of the defect's own for more electrons, so such a state isn't ruled out."]}, "run_times": {"this_property": ["Our DFT code, r²SCAN single point, 2 runs (6 atoms): 8 s (64 k-points) and 12 s (243 k-points) on 4 vCPUs (AMD EPYC).", "Our DFT code, r²SCAN single point with band energies, 4 runs (6 atoms): from 8 s (147 k-points, bands at 4 k-points) to 20 s (144 k-points, bands at 92 k-points) on 4 vCPUs (AMD EPYC), summing to 49 s.", "Our DFT code, HSE06 single point, 2 runs (6 atoms, 147 k-points): 35 to 42 s each on 16 vCPUs (AMD EPYC).", "Our DFT code, r²SCAN DFPT permittivity and Born charges with their ground state (6 atoms, 64 k-points): 3.1 min on 4 vCPUs (AMD EPYC).", "Our DFT code, r²SCAN DFPT Γ-point phonons with their ground state (6 atoms, 64 k-points): 12 min on 4 vCPUs (AMD EPYC).", "pydefect, finite-size charge corrections, 16 runs: 2 to 3 s each on 4 vCPUs, summing to 36 s.", "Its runs, timed or not, include those on the perfect crystal, and the semilocal search for the defect's structures."]}}